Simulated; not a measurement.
{"formula": "MgAl2O4", "space_group": "Fd-3m", "property": "the optical frequencies, with the atoms that move in each", "method": {"name": "lattice dynamics at Γ, starting from the crystal as relaxed in optB88-vdW", "program": "VASP 6.6.1", "run_in": "optB88-vdW", "as_run": ["VASP calculated the vibrations at Γ from displacements in optB88-vdW, for the relaxed crystal."], "in_general": "The harmonic frequencies at the zone centre of the primitive cell are calculated in the ground state's own method and magnetic order, for a metal or an insulator. They leave out the longitudinal shift, anharmonicity and the rest of the zone, so they can't show that a crystal is stable. Against 15 or more crystals' measurements, r²SCAN's and HSE06's highest frequency was typically 2 or 3% off, more if soft. Our DFT code gives the force constants, or VASP the forces on displaced atoms, from which our own scripts take them. The scripts impose the crystal's symmetry and the acoustic sum rule, and find the modes."}, "notes": ["VASP calculated the vibrations at Γ from displacements in optB88-vdW, for the relaxed crystal."], "structure": {"origin_choice": 2, "cell": {"a": 8.139}, "sites": [["Mg", "8a", 0.125, 0.125, 0.125], ["Al", "16d", 0.5, 0.5, 0.5], ["O", "32e", 0.2634, 0.2634, 0.2634]], "relaxed_in": "optB88-vdW", "starting_structure": "a measured one from the Crystallography Open Database"}, "values": {"lowest_optical_vibration_at_Γ_in_cm⁻¹": 255, "highest_vibration_at_Γ_without_the_longitudinal_shift_in_cm⁻¹": 746}, "notes_on_the_results": {"notes": ["Optical vibrations at Γ in cm⁻¹, each with the element that has the largest share of its kinetic energy: 255 (×3, 81% Al), 301 (×3, 51% Mg), 307 (×3, 70% Mg), 335 (×3, 100% O), 383 (×2, 100% Al), 396 (×2, 100% O), 446 (×3, 81% O), 464 (×3, 52% Al), 543 (×3, 76% O), 567 (×3, 46% Al), 586 (×2, 100% O), 645 (99% Al), 649 (×3, 94% O), 656 (×3, 60% O), 732 (99% O), 746 (100% O). In a polar crystal these are the transverse frequencies.", "Each element's frequency in cm⁻¹, if one of its atoms moved in every primitive cell, all in step, with the other atoms held, as a root mean square over sites and directions: Mg 392, Al 440 and O 512. The root mean square of all the frequencies at Γ, with the three acoustic ones as zero, is 476 cm⁻¹."]}, "run_times": {"this_calculation": ["VASP, optB88-vdW forces in one displaced cell for Γ phonons, 4 runs (14 atoms, 4×4×4 k-mesh): 97 s to 2.6 min each on 16 vCPUs (AMD EPYC), summing to 8.6 min."]}}